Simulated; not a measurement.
{"material": "amorphous SiO₂/largely crystalline HfO₂ with an oxide layer of 75% Te and 25% Sr", "family": "dipole layers between amorphous silica and largely crystalline hafnia", "design": {"dopant": "Sr", "codopant": "Te", "share": 75}, "added_cations_1e14_per_cm2": {"Sr": 1.81, "Te": 5.44}, "method": "Learned potentials made this structure. NEP89 quenched the two films, and PET-MAD relaxed them, and then, with every mass set to 25 u, melted the middle of the stack at 5000 K, held it at 3200 K for 4.5 ps, cooled it to 1400 K in 9 ps and then to 100 K, and relaxed it. r²SCAN at 500 eV (PAW, Γ point, dipole correction) then relaxed it for up to 12 steps, towards 0.12 eV/Å. Atoms tagged 0 stayed where the potentials put them, and those tagged 2 moved as one body. The undoped stacks' and crystalline oxides' values were calculated beforehand in the DFT code, with the same PAW files. A threshold shift is the vacuum step of a blank, which is the same stack with a layer of HfO₂, less this stack's.", "check_against_measurements": "This method missed its check: for six elements, differences between mean shifts were 0.32 V off, where 0.25 was allowed and predicting no change gives 0.44. That supports a large change's direction, and not its size. The other quantities are unchecked. Measured with Sr alone, in other stacks: the most negative of five caps of unknown dose (Kirsch et al., Applied Physics Letters, 2008), whose shifts were 0.25 to 0.6 V in size (Sivasubramani et al., VLSI Symposium 2007). No measured shift was compared for Te.", "limits": "There is no silicon channel, gate metal or fixed charge, and the layer was put at the interface by hand. The potentials have no explicit long-range electrostatics. PET-MAD's energies favour large dipoles more than r²SCAN's do, so it probably exaggerates differences between layers. The slab's free faces can set its gap. The melt's height is fixed by an assumed volume for each oxide, which the added thickness mostly repeats.", "note": "This is one small glass. Its step scatters from glass to glass by 0.6 to 1.2 V, depending on the layer, so only the mean of many is a prediction. A state's shares are as the DFT code divides it among the atoms, and another division would give other shares.", "zero_of_the_shifts": "The blank only adds HfO₂ to HfO₂, which should shift nothing, yet its vacuum step lies 0.26 ± 0.05 V from that of the stack with no layer, for an unknown cause. So the zero of these shifts is unsure by about that much, and those from the blank were mostly more negative than the measured ones.", "threshold_shift_of_all_cells_V": {"mean": -0.873, "standard_error": 0.079, "cells": 127, "mean_from_the_stack_with_no_layer": -0.61}, "r2SCAN": {"vacuum_step_hafnia_less_silica_eV": -0.646, "slab_gap_eV": 3.412, "highest_filled_state_shares": {"O": 0.74, "Si": 0.02, "Hf": 0.01, "Te": 0.22, "Sr": 0.01}, "lowest_empty_state_shares": {"O": 0.48, "Si": 0.01, "Hf": 0.03, "Te": 0.47, "Sr": 0.01}, "threshold_shift_V": -0.15, "largest_force_left_eV_per_angstrom": 0.092, "dopants": {"Sr": {"effective_coordination_number": 5.66, "oxygen_bond_angstrom": 2.531, "share_of_its_oxygens_on_Si": 0.08, "share_of_its_oxygens_on_Hf": 0.75}, "Te": {"effective_coordination_number": 3.44, "oxygen_bond_angstrom": 1.933, "share_of_its_oxygens_on_Si": 0.3, "share_of_its_oxygens_on_Hf": 0.5}}, "Si_O_Si_bridges": 45, "oxygens_on_one_Si": 6, "O_O_bonds": 0}, "structure_from_the_learned_potentials": {"cell_angstrom": [10.5, 10.5, 30.0], "elements": "O Si O O Si O O O Si O O O Si Si O O Si O O Si Si Si O O O O O O O Si Si O O Si O Si Si O Si O O O O O O O Si O O Si O Si O Si O Si O O O Si O O O Si O O Si Si O O O O O O Hf O O Hf O Hf O Hf O O Hf O O O O O O Hf O O Hf Hf O O Hf O Hf O O O O O O Hf Hf Hf O Hf O Hf Hf O Hf O O O O Hf O O O Hf Hf O O Hf O O O Hf O O Hf O O O Hf O O O O O O Te O Sr O O O Sr O Te Te Te O Te O O O Te O O", "tags": "1110100111100111100000000110110111001101000010001111101001101001000010112221222212112121221121211111221121111122211211221122122112221211122212211111111111111111111111", "positions_angstrom": [[0.579, 8.526, 12.411], [9.71, 9.368, 12.128], [5.964, 6.154, 9.27], [5.727, 4.44, 7.47], [4.741, 8.789, 11.508], [9.86, 3.636, 6.07], [4.069, 10.345, 7.809], [7.606, 7.707, 10.655], [0.551, 1.474, 12.108], [6.852, 3.842, 9.832], [5.714, 8.004, 12.536], [3.89, 1.062, 5.466], [5.192, 7.603, 6.254], [5.84, 1.172, 11.009], [0.925, 5.288, 10.487], [3.211, 5.819, 9.325], [1.664, 6.307, 9.43], [2.062, 2.992, 5.819], [9.553, 6.292, 6.228], [6.739, 4.906, 8.628], [4.602, 10.347, 6.264], [10.162, 10.208, 6.696], [0.714, 2.523, 8.007], [4.682, 3.587, 5.382], [3.867, 2.398, 7.725], [8.4, 8.766, 12.87], [2.143, 1.308, 12.419], [0.279, 1.008, 5.899], [8.936, 2.35, 9.358], [8.446, 8.591, 9.554], [3.622, 2.554, 6.105], [1.648, 7.79, 10.133], [4.714, 1.958, 11.88], [7.302, 7.656, 12.284], [6.201, 0.14, 6.431], [4.479, 6.776, 9.098], [1.962, 8.056, 11.715], [0.491, 1.472, 10.495], [4.22, 1.172, 8.751], [3.169, 1.096, 9.976], [7.399, 4.626, 5.494], [4.439, 8.884, 5.556], [8.222, 4.952, 7.941], [5.248, 6.187, 5.46], [5.669, 1.385, 9.404], [1.017, 6.368, 7.936], [5.783, 4.693, 5.878], [9.318, 7.638, 8.564], [10.4, 5.358, 12.96], [9.443, 4.029, 13.072], [3.213, 9.056, 12.031], [3.177, 2.0, 11.342], [10.07, 0.342, 12.706], [8.778, 4.847, 6.395], [5.618, 10.118, 11.285], [7.301, 9.563, 6.934], [8.658, 9.953, 6.155], [0.128, 2.838, 12.875], [2.456, 6.636, 12.363], [10.303, 7.266, 7.32], [7.315, 1.698, 11.359], [10.142, 0.188, 8.25], [4.367, 7.405, 7.625], [7.988, 2.947, 10.531], [7.586, 9.566, 8.537], [0.325, 8.695, 6.666], [10.347, 1.604, 9.018], [0.586, 2.57, 6.391], [8.653, 3.863, 11.668], [6.732, 8.081, 6.532], [9.408, 9.473, 10.536], [4.498, 8.0, 10.139], [8.786, 9.415, 22.603], [5.287, 6.692, 22.802], [1.787, 8.166, 24.188], [5.152, 10.427, 18.779], [3.528, 1.77, 24.612], [0.033, 0.33, 23.082], [5.28, 4.163, 22.606], [0.033, 5.579, 23.089], [9.562, 2.795, 19.378], [5.289, 8.165, 24.193], [3.644, 5.331, 20.92], [6.627, 7.31, 16.603], [7.034, 0.328, 23.089], [0.354, 7.894, 20.616], [7.032, 1.768, 24.617], [3.544, 0.116, 20.897], [0.037, 9.461, 24.555], [1.784, 6.692, 22.8], [5.274, 5.086, 18.773], [6.938, 1.102, 19.093], [1.783, 1.442, 22.796], [8.902, 5.279, 18.885], [8.781, 2.915, 24.193], [1.654, 9.331, 20.563], [3.319, 8.16, 20.154], [3.163, 0.898, 16.985], [5.477, 3.698, 16.909], [7.057, 2.743, 20.325], [1.781, 2.914, 24.19], [7.04, 9.462, 24.566], [1.843, 5.608, 19.083], [6.738, 0.043, 20.839], [3.536, 7.022, 24.612], [0.781, 9.941, 15.771], [1.658, 2.528, 19.262], [5.358, 3.888, 20.439], [8.681, 4.114, 20.523], [3.733, 6.467, 19.181], [0.033, 1.767, 24.613], [3.534, 5.579, 23.087], [8.786, 6.692, 22.801], [10.46, 1.067, 19.088], [1.907, 4.114, 20.466], [8.783, 1.445, 22.8], [3.369, 1.358, 19.184], [8.705, 3.884, 14.48], [3.539, 9.464, 24.564], [0.038, 7.019, 24.616], [6.427, 10.228, 15.725], [10.372, 6.762, 19.168], [5.292, 9.412, 22.607], [5.284, 1.441, 22.803], [5.661, 7.645, 19.35], [8.788, 8.166, 24.19], [7.034, 5.577, 23.09], [0.041, 5.071, 20.925], [8.671, 0.326, 18.691], [3.534, 0.328, 23.086], [7.024, 4.21, 24.567], [1.79, 9.413, 22.603], [3.506, 4.134, 16.639], [5.281, 2.916, 24.192], [8.663, 7.706, 18.687], [0.216, 0.308, 20.949], [5.181, 9.288, 20.468], [8.775, 4.164, 22.609], [7.038, 7.018, 24.618], [1.781, 4.163, 22.606], [7.15, 6.53, 18.45], [0.026, 4.21, 24.563], [3.53, 4.213, 24.564], [5.602, 5.159, 15.113], [1.767, 10.452, 18.906], [7.224, 4.835, 17.042], [5.456, 2.376, 15.342], [7.068, 1.385, 15.328], [7.47, 6.31, 13.131], [4.657, 9.059, 16.674], [5.108, 2.504, 18.595], [7.321, 2.139, 17.112], [3.641, 2.827, 20.66], [9.464, 3.766, 16.928], [2.73, 3.508, 11.045], [0.714, 7.91, 15.864], [7.275, 5.979, 15.234], [1.668, 1.117, 15.873], [0.84, 7.88, 17.738], [3.08, 5.763, 15.682], [1.178, 5.766, 16.057], [0.327, 1.753, 17.017], [6.99, 5.303, 20.886], [1.692, 4.851, 12.23], [2.509, 7.973, 15.324], [3.734, 6.766, 17.186]]}, "structure_after_r2SCAN": {"cell_angstrom": [10.5, 10.5, 30.0], "elements": "O Si O O Si O O O Si O O O Si Si O O Si O O Si Si Si O O O O O O O Si Si O O Si O Si Si O Si O O O O O O O Si O O Si O Si O Si O Si O O O Si O O O Si O O Si Si O O O O O O Hf O O Hf O Hf O Hf O O Hf O O O O O O Hf O O Hf Hf O O Hf O Hf O O O O O O Hf Hf Hf O Hf O Hf Hf O Hf O O O O Hf O O O Hf Hf O O Hf O O O Hf O O Hf O O O Hf O O O O O O Te O Sr O O O Sr O Te Te Te O Te O O O Te O O", "tags": "1110100111100111100000000110110111001101000010001111101001101001000010112221222212112121221121211111221121111122211211221122122112221211122212211111111111111111111111", "positions_angstrom": [[0.655, 8.527, 12.366], [9.765, 9.338, 12.104], [5.967, 6.153, 9.262], [5.727, 4.44, 7.47], [4.814, 8.761, 11.526], [9.86, 3.636, 6.07], [4.069, 10.345, 7.809], [7.616, 7.711, 10.621], [0.581, 1.445, 12.09], [6.838, 3.827, 9.818], [5.791, 7.961, 12.542], [3.89, 1.062, 5.466], [5.192, 7.603, 6.254], [5.857, 1.156, 11.009], [0.975, 5.3, 10.481], [3.228, 5.802, 9.306], [1.687, 6.311, 9.417], [2.062, 2.992, 5.819], [9.553, 6.292, 6.228], [6.739, 4.906, 8.628], [4.602, 10.347, 6.264], [10.162, 10.208, 6.696], [0.714, 2.523, 8.007], [4.682, 3.587, 5.382], [3.867, 2.398, 7.725], [8.473, 8.714, 12.845], [2.168, 1.263, 12.381], [0.279, 1.008, 5.899], [8.906, 2.308, 9.287], [8.46, 8.602, 9.545], [3.622, 2.554, 6.105], [1.71, 7.81, 10.089], [4.72, 1.945, 11.854], [7.379, 7.606, 12.253], [6.201, 0.14, 6.431], [4.479, 6.776, 9.098], [2.039, 8.069, 11.67], [0.482, 1.476, 10.486], [4.22, 1.172, 8.751], [3.159, 1.085, 9.957], [7.399, 4.626, 5.494], [4.439, 8.884, 5.556], [8.222, 4.952, 7.941], [5.248, 6.187, 5.46], [5.672, 1.355, 9.404], [1.017, 6.368, 7.936], [5.783, 4.693, 5.878], [9.318, 7.638, 8.564], [10.469, 5.343, 12.876], [9.529, 4.011, 12.93], [3.284, 9.062, 12.033], [3.187, 1.987, 11.318], [10.105, 0.315, 12.696], [8.778, 4.847, 6.395], [5.679, 10.1, 11.312], [7.301, 9.563, 6.934], [8.658, 9.953, 6.155], [0.2, 2.818, 12.849], [2.535, 6.642, 12.292], [10.303, 7.266, 7.32], [7.33, 1.704, 11.345], [10.142, 0.188, 8.25], [4.367, 7.405, 7.625], [7.992, 2.923, 10.469], [7.586, 9.566, 8.537], [0.325, 8.695, 6.666], [10.347, 1.604, 9.018], [0.586, 2.57, 6.391], [8.775, 3.834, 11.523], [6.732, 8.081, 6.532], [9.442, 9.467, 10.521], [4.535, 7.985, 10.155], [9.507, 9.105, 22.235], [6.007, 6.382, 22.434], [2.508, 7.857, 23.82], [5.873, 10.09, 18.414], [4.249, 1.461, 24.244], [0.754, 0.02, 22.714], [6.0, 3.853, 22.238], [0.754, 5.269, 22.721], [10.286, 2.465, 19.024], [6.009, 7.856, 23.825], [4.348, 5.021, 20.574], [7.223, 7.087, 16.536], [7.755, 0.018, 22.721], [1.121, 7.556, 20.337], [7.753, 1.458, 24.249], [4.241, -0.181, 20.543], [0.757, 9.152, 24.187], [2.505, 6.382, 22.432], [5.901, 4.756, 18.423], [7.626, 0.782, 18.72], [2.504, 1.133, 22.428], [9.647, 4.925, 18.522], [9.501, 2.605, 23.825], [2.354, 9.035, 20.202], [4.004, 7.911, 19.721], [3.891, 0.616, 16.647], [6.107, 3.455, 16.584], [7.762, 2.445, 19.937], [2.502, 2.604, 23.821], [7.76, 9.152, 24.197], [2.547, 5.274, 18.747], [7.452, -0.248, 20.466], [4.257, 6.712, 24.244], [1.423, 9.669, 15.647], [2.359, 2.2, 18.93], [6.04, 3.555, 20.076], [9.4, 3.768, 20.16], [4.409, 6.174, 18.855], [0.754, 1.458, 24.245], [4.255, 5.269, 22.719], [9.506, 6.383, 22.433], [11.163, 0.736, 18.69], [2.614, 3.794, 20.114], [9.504, 1.135, 22.432], [4.057, 1.046, 18.829], [8.781, 3.834, 14.324], [4.259, 9.155, 24.196], [0.758, 6.71, 24.248], [6.954, 10.019, 15.309], [11.064, 6.435, 18.908], [6.012, 9.103, 22.239], [6.005, 1.131, 22.435], [6.345, 7.255, 19.225], [9.508, 7.856, 23.822], [7.754, 5.268, 22.722], [0.748, 4.763, 20.572], [9.363, 0.046, 18.247], [4.254, 0.019, 22.718], [7.745, 3.901, 24.199], [2.511, 9.104, 22.234], [4.114, 3.84, 16.284], [6.001, 2.606, 23.824], [9.321, 7.377, 18.623], [0.907, 0.006, 20.564], [5.879, 8.993, 20.124], [9.496, 3.855, 22.241], [7.759, 6.708, 24.25], [2.502, 3.853, 22.238], [7.841, 6.176, 18.338], [0.747, 3.9, 24.195], [4.25, 3.904, 24.196], [6.155, 5.023, 15.023], [2.465, 10.137, 18.52], [7.882, 4.596, 16.782], [6.058, 2.178, 14.964], [7.627, 1.158, 14.933], [7.613, 6.226, 13.002], [5.279, 8.779, 16.341], [5.789, 2.191, 18.258], [7.936, 1.867, 16.717], [4.34, 2.514, 20.318], [10.088, 3.461, 16.602], [2.724, 3.486, 11.017], [1.368, 7.653, 15.58], [7.839, 5.841, 15.115], [2.392, 0.793, 15.544], [1.451, 7.543, 17.447], [3.733, 5.483, 15.36], [1.824, 5.51, 15.694], [1.093, 1.549, 16.641], [7.718, 5.013, 20.445], [1.778, 4.867, 12.206], [3.151, 7.759, 15.049], [4.351, 6.477, 16.869]]}, "run_times": ["melt and quench of 2 cells with the learned potential PET-MAD, 64 runs (166 atoms): 2,461 to 4,590 s each on 4 vCPUs (AMD EPYC, Intel Xeon).", "r²SCAN relaxation, 128 runs (166 atoms): 135 to 1,340 s each on 16 vCPUs (AMD EPYC, Intel Xeon).", "HSE06 single point, 3 runs (166 atoms): 553 to 999 s each on 16 vCPUs (AMD EPYC, Intel Xeon)."]}